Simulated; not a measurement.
{"formula": "K4La3CeTe8", "space_group": "R-3m", "property": "refractive index and optical absorption", "method": {"name": "r²SCAN+rVV10 by independent particles, moved to HSE06's gap, without excitons, local fields, phonons or spin–orbit coupling", "program": "dft", "known_error": "We have no test on magnets, and in our tests on 54 other crystals with direct gaps over 1.2 eV, it missed the refractive index measured below the gap by 3% on average."}, "notes": ["Spin–orbit coupling, which is left out, splits a partly filled f shell, and may change the gap and this spectrum markedly.", "The onsets share the error of HSE06's gap. We have no test on such magnets, and in our tests on 44 magnetic insulators of 3d metals HSE06 missed the measured gap by 0.7 eV on average.", "Coordinates of k are in the reciprocal axes of the conventional cell.", "The remaining notes are on the crystal's structure and ground state.", "r²SCAN leaves the 4f electron of trivalent Ce at the Fermi level, which can make an insulator a metal. A partly filled 4f shell has several states in r²SCAN, and a calculation can end in one that is up to 0.1 eV per atom above the lowest.", "r²SCAN+rVV10 can choose the wrong magnetic order, or give one to a crystal that really has none."], "caution": "The crystal's structure or ground state is in some doubt; see the notes after the results.", "values": {"refractive_index_at_long_wavelengths": 2.3, "electronic_permittivity": 5.31, "refractive_index_at_589_nm": 2.46, "refractive_index_at_589_nm_by_polarisation": {"across c": 2.52, "along c": 2.34}, "birefringence_at_long_wavelengths": 0.133, "birefringence_at_589_nm": 0.182, "abbe_number": null, "onset_of_direct_absorption_at_1_per_μm_eV": 3.26, "onset_above_band_gap_eV": 1.08, "onset_of_direct_absorption_at_10_per_μm_eV": 3.65, "direct_absorption_at_589_nm_per_μm": 0, "efficiency_of_an_ideal_solar_cell_0.5_μm_thick_by_direct_absorption_percent": 3.6}, "structure": {"cell": {"a": 9.352, "c": 24.218}, "sites": [["K", "3a", 0, 0, 0], ["K", "9e", 0.5, 0, 0], ["La", "9d", 0.5, 0, 0.5], ["Ce", "3b", 0, 0, 0.5], ["Te", "6c", 0, 0, 0.2403], ["Te", "18h", 0.1656, 0.8344, 0.5733]], "relaxed_in": "r²SCAN+rVV10", "starting_structure": "a calculated one from the Alexandria database"}, "ground_state": {"method": "r²SCAN+rVV10", "program": "dft", "energy_above_hull_meV_per_atom": 0, "magnetic_order": "ferromagnetic", "kind_of_order_is_decided_in_this_method": false}, "notes_on_the_results": {"notes": ["Every transition is moved up by 1.14 eV, which makes the least direct gap 2.19 eV, as in HSE06. That is also its band gap, to within 0.02 eV. The calculated cell is nearly 4 copies of a smaller one, whose bands it folds together, so the least direct gap here may be an indirect gap of that smaller cell.", "The transition across r²SCAN+rVV10's least direct gap, at the zone-boundary point k = (0.5, 0, 0.5) in this cell's folded zone, is forbidden or nearly so: its Kane energy 2|p|²/m is under 0.01 eV. The first transition at that point whose mean Kane energy is 1 eV or more lies 1.86 eV higher.", "Direct absorption that is under 1 per μm, but can still matter in a thick piece, begins at the least direct gap of 2.19 eV.", "Some polarisation reaches 1 per μm at 3.25 eV, and at 3.34 eV all of them do, a spread of 0.09 eV. By axis, it is first reached at 3.25 eV across c and 3.34 eV along c.", "Up to 9 eV, the mean ε₂, smoothed by 0.1 eV, has peaks of 9.0 at 4.1 eV and 8.9 at 6.5 eV.", "The mean index rises by 0.1357 from 656 to 486 nm, for an Abbe number of 10.8, which doesn't count, since the crystal absorbs at or near those wavelengths.", "Sunlight (AM1.5G) offers 10.9 mA/cm² above the band gap of 2.18 eV, of which a film 500 nm thick on a mirror, with no reflection at its front, absorbs 2.1. With only the radiative loss of a perfect absorber with that gap, a film's efficiency would be 3.6%. That is as uncertain as the absorption near the edge.", "The shift exceeds the gap that it corrects, so the strength of the absorption near the edge is uncertain. Where that absorption is strong, the index is uncertain too, even at long wavelengths. In a magnet one shift for all transitions is crude, and those within an ion's own shell, which colour many such crystals, are missing. If p, d or f levels of Te form a band edge, spin–orbit coupling mixes them, which can brighten a weak or forbidden transition, though not one that parity forbids, and can shrink the spread between polarisations. r²SCAN+rVV10 misplaces the f levels of La and Ce, so the transitions from or to them are unreliable.", "The remaining notes are on the crystal's structure and ground state.", "The magnetic order is undecided, since the lowest states are too close to rank with confidence. The spins lie 9.4 Å or more apart and hardly couple, so they would be paramagnetic at all but the lowest temperatures.", "Beside the open 4f shell of trivalent Ce, the gap in r²SCAN+rVV10 usually opens at the 4f levels, and one of this size was typically a third of HSE06's in our tests."]}, "run_times": {"this_property": ["HSE06 single point with band energies (16 atoms, 16 k-points, bands at 3 k-points, spin-polarised): 9.8 min on 16 vCPUs (Intel Xeon).", "r²SCAN+rVV10 single point with independent-particle optics, 2 runs (16 atoms, 4×4×4 k-mesh, spin-polarised): 2.4 min (1 k-point for the optics, 76 empty bands) and 38 min (151 empty bands, k·p interpolation between the k-points) on 16 vCPUs (Intel Xeon).", "Together these used 13 vCPU-hours."]}}